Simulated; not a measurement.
{"formula": "ScMoB4", "space_group": "P6/mmm", "property": "relaxed structure and formation energy", "method": {"name": "r²SCAN", "program": "dft", "known_error": "On alloys and other crystals with few anions or none in our tests, it missed measured formation enthalpies by 0.05 eV per atom and volumes by 1.5% on average. Its competing phases and elements may have used any of our builds. Put on one zero, their energies agreed within 0.13 meV per atom in nine of ten, but about one magnetic run in fifty ended in another state."}, "notes": ["A learned potential took the relaxation's first steps, and DFT finished it. No distortion of lower symmetry was looked for, except any that an order of spins or orbitals brings, so the crystal may be unstable against one.", "The hull is built from a list of measured and predicted phases of these elements, in the same method. Most of those were relaxed by a learned potential and then loosely by DFT, which in a few left the potential's cell as it was.", "In our tests the cohesive energies of 22 transition metals missed by 0.4 eV per atom on average, and a compound carries its elements' errors in proportion.", "The states at the Fermi level are averaged over about 0.1 eV.", "The formation energy is relative to hcp Sc (ferromagnetic in r²SCAN, unlike the real metal; the moments lower that metal by about 40 meV per Sc atom), bcc Mo and α-rhombohedral B."], "values": {"formation_energy_eV_per_atom": -0.702, "energy_above_hull_meV_per_atom": 74, "cohesive_energy_eV_per_atom": 6.44, "band_gap_eV": 0.0, "states_at_fermi_level_per_eV_per_atom": 0.31, "unenhanced_sommerfeld_coefficient_mJ_per_K2_per_mol_of_atoms": 0.72, "density_g_per_cm3": 5.54, "volume_Å3_per_atom": 9.2, "magnetic_order": "none", "dimensions_of_bonding": 3, "is_polar": false, "nearest_neighbours_Å": {"B–B": 1.77, "Mo–B": 2.41, "Sc–B": 2.49}, "neighbours": {"Sc": "12 B at 2.49 Å, 6 Sc at 3.07 Å and 2 Mo at 3.39 Å", "Mo": "12 B at 2.41 Å, 6 Mo at 3.07 Å and 2 Sc at 3.39 Å", "B": "3 B at 1.77 Å, 3 Mo at 2.41 Å and 3 Sc at 2.49 Å"}, "lowest_mixture_of_other_formulas": [{"formula": "Sc2MoB6", "space_group": "R-3m", "share_of_atoms": 0.75, "formation_energy_eV_per_atom": -0.885, "structure_is_from": "our own calculations"}, {"formula": "MoB2", "space_group": "R-3m", "share_of_atoms": 0.25, "formation_energy_eV_per_atom": -0.449, "structure_is_from": "the Materials Project"}], "energy_above_that_mixture_meV_per_atom": 74}, "structure": {"cell": {"a": 3.068, "c": 6.773}, "sites": [["Sc", "1a", 0, 0, 0], ["Mo", "1b", 0, 0, 0.5], ["B", "4h", "1/3", "2/3", 0.2588]], "relaxed_in": "r²SCAN", "before_relaxation": {"source": "a calculated one from the Open Quantum Materials Database", "space_group": "P6/mmm", "cell": {"a": 3.073, "c": 6.78}, "sites": [["Sc", "1a", 0, 0, 0], ["Mo", "1b", 0, 0, 0.5], ["B", "4h", "1/3", "2/3", 0.2576]]}}, "notes_on_the_results": {"notes": ["Another structure of this formula, one from OQMD in space group Immm, lies 40 meV per atom below the crystal. That structure has a formation energy of −0.741 eV per atom and 9.1 Å³ per atom, and is listed with 6 atoms in its primitive cell. On its own mesh of k-points, that structure's gap is zero in r²SCAN.", "No lower state came from starting with parallel or opposed spins."]}, "run_times": {"relaxation_and_ground_state": ["The learned potential PET-MAD, first guess at the structure, which DFT may not use (6 atoms): 11 s on 4 vCPUs (Intel Xeon).", "r²SCAN single point, 7 runs: from 4 s (6 atoms, 256 k-points, spin-polarised) to 10 s (12 atoms, 432 k-points, spin-polarised, light settings) on 4 vCPUs, summing to 48 s.", "r²SCAN single point, 2 runs (12 atoms, 432 k-points, spin-polarised, light settings): 7 to 9 s each on 16 vCPUs (Intel Xeon).", "r²SCAN relaxation (6 atoms, 864 k-points, 6 steps): 7 s on 4 vCPUs (Intel Xeon).", "r²SCAN relaxation (6 atoms, 2,048 k-points, 5 steps): 5 s on 16 vCPUs (Intel Xeon).", "r²SCAN single point with band energies (6 atoms, 1,014 k-points, bands at 300 k-points): 8 s on 4 vCPUs (AMD EPYC).", "Together these used 11 vCPU-minutes."]}}